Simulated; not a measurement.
{"series": "A molecule parts over two of the surface's atoms (the etchant: HBr; the proton's relay: none; the atoms to which its halves are drawn: a cation and N)", "what_changes": "the surface and its site", "about": "These values are gathered from the members' own records, and the series may have further members that aren't given here. A pair of members is compared in the methods that have both. The methods disagree on it if two put it in opposite orders, each by more than any stated margin, and it's otherwise too close to tell if one is within that margin. Signs are counted likewise. A percentage is null where the mean size is within the margin. Agreement between methods doesn't show that they're right.", "quantities": [{"quantity": "the largest rise on the whole way from the reactants to the products, any desorption included, in eV", "methods_and_checks": ["Plane-wave PAW DFT on slabs in VASP 6.6.1, with no zero-point terms. A learned potential proposed the structures, r²SCAN+rVV10 converged them, and any other method is a single point on those. This sort of step hasn't been checked against measurements. Where 17 saddles from the same search were set against experiments, mostly for small molecules on silicon and metals, r²SCAN+rVV10's energy from the gas was off by 0.38 eV on average (70% of their mean size), and too low in 16. These checks, and any counts of repeated searches, are from calculations in our DFT code, another code. The quickest 26 of 28 steps that were searched afresh in both codes had the same sort of outcome, though in one a search found only a part of the path. Their r²SCAN+rVV10 barriers and other energies differed by a mean 0.018 eV (under 2%), and by at most 0.05 eV but for two reaction energies (0.13 and 0.28 eV), whose searches probably found different products. The other 2 weren't compared. RPBE has no dispersion term, so can put a state that dispersion binds, as it does a large adsorbed molecule, far too high. The methods' agreement is therefore also counted without it."], "members": [{"member": "bare AlN(10-10); Al and N", "note": "No saddle was found.", "r²SCAN+rVV10": 0.0}, {"member": "bare GaN(10-10); Ga and N", "note": "No saddle was found.", "r²SCAN+rVV10": 0.0}, {"member": "bare β-Si₃N₄(10-10); Si and N", "note": "Its own record lists a doubt. Its path leads to Br (on 1 Si) + H (on 1 N), in a form 2.17 eV above the lowest product found in r²SCAN+rVV10. The barrier to that one wasn't calculated.", "r²SCAN+rVV10": 0.26, "HSE06-D3(BJ)": 0.28, "rev-vdW-DF2": 0.24, "RPBE": 0.24}]}, {"quantity": "the reaction energy, in eV", "methods_and_checks": ["Plane-wave PAW DFT on slabs in VASP 6.6.1, with no zero-point terms. A learned potential proposed the structures, r²SCAN+rVV10 converged them, and any other method is a single point on those. This sort of step hasn't been checked against measurements. Where 17 saddles from the same search were set against experiments, mostly for small molecules on silicon and metals, r²SCAN+rVV10's energy from the gas was off by 0.38 eV on average (70% of their mean size), and too low in 16. These checks, and any counts of repeated searches, are from calculations in our DFT code, another code. The quickest 26 of 28 steps that were searched afresh in both codes had the same sort of outcome, though in one a search found only a part of the path. Their r²SCAN+rVV10 barriers and other energies differed by a mean 0.018 eV (under 2%), and by at most 0.05 eV but for two reaction energies (0.13 and 0.28 eV), whose searches probably found different products. The other 2 weren't compared. RPBE has no dispersion term, so can put a state that dispersion binds, as it does a large adsorbed molecule, far too high. The methods' agreement is therefore also counted without it."], "members": [{"member": "bare AlN(10-10); Al and N", "note": "Its path ends as Br (on 1 Al) + H (on 1 N).", "r²SCAN+rVV10": -3.53, "HSE06-D3(BJ)": -3.65, "rev-vdW-DF2": -3.29, "RPBE": -2.87}, {"member": "bare GaN(10-10); Ga and N", "note": "Its path ends as Br (on 1 Ga) + H (on 1 N).", "r²SCAN+rVV10": -3.3, "HSE06-D3(BJ)": -3.42, "rev-vdW-DF2": -3.04, "RPBE": -2.6}, {"member": "bare β-Si₃N₄(10-10); Si and N", "note": "Its own record lists a doubt. Its path ends as Br (on 1 Si) + H (on 1 N). It's to the lowest product found, which is at another bond or site than the path. The path's own is -2.07 eV in r²SCAN+rVV10. The lowest product also has N44–Si80 parted, which its energy includes.", "r²SCAN+rVV10": -4.24, "HSE06-D3(BJ)": -4.3, "rev-vdW-DF2": -3.98, "RPBE": -3.6}], "agreement": {"margin": 0.03, "all methods but RPBE": {"on_each_member's_sign": {"agree": 3, "disagree": 0}, "on_each_pair's_order": {"agree": 3, "disagree": 0}}, "all methods": {"on_each_member's_sign": {"agree": 3, "disagree": 0}, "on_each_pair's_order": {"agree": 3, "disagree": 0}}, "HSE06-D3(BJ) against r²SCAN+rVV10": {"on_each_member's_sign": {"agree": 3, "disagree": 0}, "on_each_pair's_order": {"agree": 3, "disagree": 0}, "mean_difference": -0.1, "mean_absolute_difference_as_percent_of_the_mean_size": 2.7, "mean_absolute_difference_in_changes_between_members_as_percent_of_their_mean_size": 6.4}, "rev-vdW-DF2 against r²SCAN+rVV10": {"on_each_member's_sign": {"agree": 3, "disagree": 0}, "on_each_pair's_order": {"agree": 3, "disagree": 0}, "mean_difference": 0.253, "mean_absolute_difference_as_percent_of_the_mean_size": 6.9, "mean_absolute_difference_in_changes_between_members_as_percent_of_their_mean_size": 2.1}, "RPBE against r²SCAN+rVV10": {"on_each_member's_sign": {"agree": 3, "disagree": 0}, "on_each_pair's_order": {"agree": 3, "disagree": 0}, "mean_difference": 0.667, "mean_absolute_difference_as_percent_of_the_mean_size": 18.1, "mean_absolute_difference_in_changes_between_members_as_percent_of_their_mean_size": 6.4}}}]}